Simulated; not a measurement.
{"formula": "CaMg2(SO4)3", "space_group": "P6_3/m", "property": "effective masses", "method": {"name": "r²SCAN without spin–orbit coupling or phonons, as the bare bands' conductivity masses, averaged over each edge's carriers at 300 K", "program": "The DFT code and BoltzTraP2 26.3.1", "known_error": "We have no test on bands as narrow as its holes', whose masses depend strongly on the functional, and whose real carriers often hop as small polarons, while in our tests the electrons' masses of 12 semiconductors were 8% off HSE06's."}, "notes": ["A carrier's mass is the harmonic mean over directions.", "The distance to the next band is the least at one k-point, among the states within 0.1 eV of the edge.", "The remaining notes are on the crystal's structure and ground state.", "The gap in r²SCAN is typically 20 to 30% too narrow, by our tests."], "values": {"electron_mass_mₑ": 0.71, "electron_masses_by_direction_mₑ": {"in the ab plane": 0.76, "along c": 0.62}, "electron_density_of_states_mass_mₑ": 0.69, "effective_density_of_conduction_states_at_300_K_per_cm3": 1.4e+19, "conduction_bottom_at": "Γ", "distance_to_the_next_conduction_band_eV": 1.04, "hole_mass_mₑ": 18, "hole_masses_by_direction_mₑ": {"in the ab plane": 26, "along c": 12}, "hole_density_of_states_mass_mₑ": 19, "effective_density_of_valence_states_at_300_K_per_cm3": 2e+21, "valence_top_at": "M", "distance_to_the_next_valence_band_eV": 0.0}, "structure": {"cell": {"a": 8.323, "c": 7.381}, "sites": [["Ca", "2b", 0, 0, 0], ["Mg", "4f", "1/3", "2/3", 0.0484], ["S", "6h", 0.3624, 0.033, 0.25], ["O", "6h", 0.0441, 0.203, 0.25], ["O", "6h", 0.1254, 0.5235, 0.25], ["O", "12i", 0.1442, 0.7052, 0.5854]], "relaxed_in": "r²SCAN", "starting_structure": "a calculated one from the Materials Project"}, "ground_state": {"method": "r²SCAN", "program": "dft", "energy_above_hull_meV_per_atom": 6, "magnetic_order": "none"}, "run_times": {"this_property": ["r²SCAN single point with band energies, 5 runs (36 atoms, 3×3×3 k-mesh): from 8 s (bands at 20 k-points) to 33 s (bands at 320 k-points) on 16 vCPUs (AMD EPYC), summing to 1.9 min.", "BoltzTraP2, band interpolation and Boltzmann transport (36 atoms, 14 bands, 161 irreducible k-points): 6 s on 4 vCPUs (Intel Xeon).", "Together these used 30 vCPU-minutes."]}}